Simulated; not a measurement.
{"fragment": "CH2CH", "formula": "C2H3", "face": "Rh(100)", "about": "Part of a network of reactions for the thermal atomic layer deposition of Rh on itself. The slab was cut from the crystal at rev-vdW-DF2's lattice (a = 3.811 Å), and is 7.6 Å thick, with its lowest 60% of atoms held. In rev-vdW-DF2 its surface energy is 14% above that of the lowest face that was tried, (111). In rev-vdW-DF2's tests of this slab with Cl, CO and an adatom, a finer k-mesh than the energies' moved an energy of adsorption by up to 0.01 eV (0.6%), a wider cell (where the site was the same) by 0.007 eV (0.4%), and more held layers by 0.02 eV (1.1%), where the percentages are of those energies' mean size.", "method": "Plane-wave PAW DFT. rev-vdW-DF2 made the structures and vibrations, from starts that learned potentials proposed, and r²SCAN+rVV10, optB88-vdW and RPBE are single points on those structures. optB88-vdW is close kin to rev-vdW-DF2, so their agreement shows little, and RPBE has no dispersion, so it binds large fragments too weakly. A star marks what is adsorbed. Each fragment is alone in its cell on a clean face, where a film that grows is crowded and rough. Energies are electronic, with no zero-point energy unless they say so. The slab is Rh80, with its lowest 48 atoms held, in a cell of 1.16 nm² by 22.5 Å, with a dipole correction. Its k-mesh is 2×2 shifted for structures and 3×3 for energies, which are extrapolated from a Gaussian smearing of 0.2 eV. Each energy had a search for lower electronic states. rev-vdW-DF2's also tested for a magnet, and the other methods have spin only where it found one. Free molecules and solids were relaxed in rev-vdW-DF2 too, in cells and meshes of their own, and each method has one cutoff for them and the slab. Atoms count as bonded within 1.22 times the sum of their covalent radii plus 0.1 Å, and hollows of different stacking aren't told apart. Wavenumbers are with the slab held still, so by the reduced mass the stretch of a bond to one of its atoms is too low, by up to about half where that atom is much the lighter.", "search": "The learned potential PET-MAD relaxed 40 starts, which were made by docking it at random sites. It then tried 16 changes to the lowest. Another learned potential relaxed 96 more starts. DFT relaxed 2 of the proposed structures.", "known_errors": ["Against 9 binding energies of H, O and small molecules on Ru, Rh and Ir, derived from measurements, the mean absolute error was 0.33 eV (29% of the mean size) in rev-vdW-DF2, 0.49 (43%) in r²SCAN+rVV10, 0.33 (29%) in optB88-vdW and 0.29 (25%) in RPBE. In rev-vdW-DF2, all of them were too strong. RPBE's error is mostly that of NH₃ and two alkanes, which it binds too weakly or not at all. In rev-vdW-DF2, 7 differences between them of over 0.2 eV (0.61 on average) were 25% off, and 100% had the right sign. So rev-vdW-DF2 missed our pass mark (0.2 eV and 25%, with differences under 50% off and 85% right in sign). Trends between faces are barely tested. No measured case had a halogen, a precursor or a large ligand, or was on Mo or a compound.", "A random 75 early fragments were searched again, about three times as hard and from another seed. In rev-vdW-DF2 that found a state over 0.1 eV lower (3% of a mean formation energy) in 6 of them, by at most 0.8 eV. The larger ones among them had had about 50 to 65 starts on PET-MAD, where later ones have 112."], "first_starts_that_became_something_else_on_PET-MAD": {"CH2C* + H*": 1}, "formation_energy_eV": {"reaction": "2 CH4(g) → CH2CH* + 2.5 H2(g)", "rev-vdW-DF2": 1.24, "r²SCAN+rVV10": 1.28, "optB88-vdW": 1.34, "RPBE": 2.16, "range": "0.92 eV, 61% of their mean size (0.10 eV without RPBE)", "signs": "agree"}, "in_rev-vdW-DF2": {"bonded": "C to 2 Rh (×2); H to 1 Rh", "bonds_to_the_slab_Å": {"C1–Rh(s)": [2.04, 2.05], "C3–Rh(s)": [2.11, 2.29], "H4–Rh(s)": [1.81]}, "own_bonds_Å": {"C1–H2": 1.1, "C1–C3": 1.46, "C3–H4": 1.2, "C3–H5": 1.11}, "bader_charge_e": -0.28, "bader_charges_e": {"C1": -0.22, "H2": 0.06, "C3": -0.2, "H4": 0.01, "H5": 0.07}, "work_function_eV": {"clean": 5.37, "with_it": 5.02}, "d_band_centre_of_the_bonded_atoms_when_clean_eV": -1.69, "largest_move_of_a_slab_atom_Å": 0.1, "wavenumbers_cm-1": "204 262 358 407 512 572 640 825 948 1067 1100 1460 1976 2917 2938", "poses_and_their_eV_above_it_on_the_structures_mesh": [["C to 2 Rh (×2); H to 1 Rh", 0.0], ["C to 2 Rh (×2); H to 1 Rh", 0.11]], "structure_Å": "C1 0.00 0.00 1.51; H2 0.07 -0.65 2.41; C3 0.09 1.45 1.65; H4 -0.96 1.99 1.82; H5 0.62 1.84 2.54; Rh(s) -1.34 -0.58 0.10; Rh(s) 1.33 -0.59 0.07; Rh(s) -1.41 2.15 0.07; Rh(s) 1.32 2.10 0.07"}, "run_times": ["a search for a fragment's poses with the learned potential PET-MAD (85 atoms): 205 s on 16 vCPUs (AMD EPYC).", "relaxations with a learned potential, and not DFT (85 atoms): 16 s on one shared H100.", "rev-vdW-DF2 relaxation of a slab, 3 runs (80 to 85 atoms): 67 to 268 s each on 16 vCPUs (AMD EPYC, Intel Xeon).", "rev-vdW-DF2 single point on a slab, with a search for lower electronic states, 3 runs (80 to 85 atoms): 26 to 578 s each on 16 vCPUs (AMD EPYC).", "r²SCAN+rVV10 single point on a slab, with a search for lower electronic states, 2 runs (80 to 85 atoms): 309 to 381 s each on 16 vCPUs (Intel Xeon).", "optB88-vdW single point on a slab, with a search for lower electronic states, 2 runs (80 to 85 atoms): 70 to 98 s each on 16 vCPUs (AMD EPYC, Intel Xeon).", "RPBE single point on a slab, with a search for lower electronic states, 2 runs (80 to 85 atoms): 41 to 59 s each on 16 vCPUs (AMD EPYC, Intel Xeon).", "rev-vdW-DF2 force constants of an adsorbate by finite differences in the DFT code (85 atoms): 1,944 s on 16 vCPUs (Intel Xeon)."]}